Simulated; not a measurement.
{"material": "amorphous SiO₂/largely crystalline HfO₂ with an oxide layer of 75% P and 25% Y", "family": "dipole layers between amorphous silica and largely crystalline hafnia", "design": {"dopant": "P", "codopant": "Y", "share": 25}, "added_cations_1e14_per_cm2": {"P": 5.44, "Y": 1.81}, "method": "Learned potentials made this structure. NEP89 quenched the two films, and PET-MAD relaxed them, and then, with every mass set to 25 u, melted the middle of the stack at 5000 K, held it at 3200 K for 4.5 ps, cooled it to 1400 K in 9 ps and then to 100 K, and relaxed it. r²SCAN at 500 eV (PAW, Γ point, dipole correction) then relaxed it for up to 12 steps, towards 0.12 eV/Å. Atoms tagged 0 stayed where the potentials put them, and those tagged 2 moved as one body. The undoped stacks' and crystalline oxides' values were calculated beforehand in the DFT code, with the same PAW files. A threshold shift is the vacuum step of a blank, which is the same stack with a layer of HfO₂, less this stack's. Each film's order is measured by the strongest Bragg peak of its outermost 12 cations, which is 1 in a perfect crystal. With only that many atoms, even a glass has a sizeable peak by chance. They are mostly atoms that are held during the melt, so either film can be less ordered nearer the layer. A cell counts only if a chain of bonds to oxygen joins the silica to the hafnia. By our own rule, a bond is within 1.25 times the sum of two covalent radii, or 3.1 Å for Ag, Cd, Hg, Tl, Pb, Bi and Po. This test wasn't applied to the blank's cells, or to those of the check against measurements. In trials with P alone, no chain of bonds joined the silica to the hafnia in 3 of 16 cells. The shift of such a cell is that of two separate faces with the oxide between them, and not of a bonded gate stack.", "check_against_measurements": "This method missed its check: for six elements, differences between mean shifts were 0.32 V off, where 0.25 was allowed and predicting no change gives 0.44. That supports a large change's direction, and not its size. The other quantities are unchecked. No measured shift was compared for P. Measured with Y alone, in other stacks: −0.14 V for 0.1 nm of its oxide, and −0.22 V for 0.7 nm (Zheng et al., IEEE Transactions on Electron Devices, 2022).", "limits": "There is no silicon channel, gate metal or fixed charge, and the layer was put at the interface by hand. The potentials have no explicit long-range electrostatics. PET-MAD's energies favour large dipoles more than r²SCAN's do, so it probably exaggerates differences between layers. The slab's free faces can set its gap. The melt's height is fixed by an assumed volume for each oxide, which the added thickness mostly repeats.", "zero_of_the_shifts": "The blank only adds HfO₂ to HfO₂, which should shift nothing, yet its vacuum step lies 0.26 ± 0.05 V from that of the stack with no layer, for an unknown cause. So the zero of these shifts is unsure by about that much, and those from the blank were mostly more negative than the measured ones.", "threshold_shift_of_all_cells_V": {"mean": -0.42, "standard_error": 0.111, "cells": 114, "mean_from_the_stack_with_no_layer": -0.139}, "r2SCAN": {"vacuum_step_hafnia_less_silica_eV": -0.028, "slab_gap_eV": 3.535, "highest_filled_state_shares": {"O": 0.96, "Si": 0.0, "Hf": 0.04, "P": 0.0, "Y": 0.0}, "lowest_empty_state_shares": {"O": 0.35, "Si": 0.01, "Hf": 0.63, "P": 0.01, "Y": 0.0}, "threshold_shift_V": -1.794, "largest_force_left_eV_per_angstrom": 0.111, "dopants": {"P": {"effective_coordination_number": 3.93, "oxygen_bond_angstrom": 1.539, "share_of_its_oxygens_on_Si": 0.12, "share_of_its_oxygens_on_Hf": 0.62}, "Y": {"effective_coordination_number": 5.18, "oxygen_bond_angstrom": 2.261, "share_of_its_oxygens_on_Si": 0.18, "share_of_its_oxygens_on_Hf": 0.36}}, "strongest_Bragg_peak_of_the_outermost": {"Hf": 1.0, "Si": 0.72}, "fewest_bonds_to_cut_to_part_the_films": 8, "Si_O_Si_bridges": 43, "oxygens_on_one_Si": 10, "O_O_bonds": 0}, "structure_from_the_learned_potentials": {"cell_angstrom": [10.5, 10.5, 30.0], "elements": "O O Si O O O O O O Si Si Si Si O O Si O Si O O O Si Si O O Si O O Si O O O O Si O Si Si O O Si O O O O O O O O Si O O O Si O O O O Si Si Si Si O Si Si O O O O O Si O O Hf O O Hf O Hf Hf O O O Hf Hf O O Hf O Hf O Hf O O O Hf O Hf O O O O O Hf O O O O O O O O O O O O O O O O Hf O O Hf Hf O O O Hf O O Hf Hf O O O Hf O O Hf Hf O Hf Hf Hf O O O O P O P O Y Y O O O O O O O P O P O O P P O O", "tags": "11001001010010001110111011101010100111100110100101100101011000010011101021212121212121112222221211111221222211121111211111121122221122221221212211111111111111111111111111", "positions_angstrom": [[9.259, 0.692, 13.93], [5.806, 0.251, 12.035], [0.344, 5.976, 6.224], [9.718, 9.804, 5.412], [3.71, 4.224, 10.287], [4.152, 6.838, 7.911], [7.251, 0.693, 5.297], [10.011, 3.883, 13.072], [0.529, 8.757, 7.531], [7.234, 0.385, 11.276], [0.458, 9.596, 8.903], [3.5, 6.407, 6.484], [5.788, 7.216, 10.547], [6.832, 5.11, 6.774], [0.654, 3.058, 7.956], [5.507, 4.121, 6.642], [6.951, 0.103, 9.716], [8.574, 8.47, 10.712], [8.198, 5.562, 9.207], [6.113, 8.684, 7.916], [2.376, 2.083, 9.816], [5.195, 4.276, 9.658], [8.926, 5.588, 10.63], [4.323, 5.068, 6.027], [9.204, 7.064, 11.348], [1.898, 9.377, 11.67], [7.87, 4.219, 16.527], [5.189, 3.599, 8.15], [0.866, 2.077, 9.23], [5.562, 2.706, 5.77], [7.199, 7.898, 10.111], [8.28, 10.356, 7.5], [7.866, 1.848, 11.572], [6.818, 10.139, 8.183], [4.544, 0.043, 5.38], [2.998, 2.991, 11.021], [6.998, 5.534, 17.03], [3.99, 0.248, 13.914], [9.539, 9.09, 9.585], [5.759, 1.071, 5.934], [3.595, 9.379, 7.531], [4.626, 8.237, 9.964], [6.101, 3.379, 10.651], [9.48, 6.137, 7.154], [1.818, 3.554, 11.961], [8.721, 3.647, 7.504], [3.735, 7.748, 5.522], [1.461, 9.21, 10.125], [0.486, 8.895, 5.897], [10.44, 2.41, 10.553], [10.409, 4.948, 10.697], [1.92, 6.02, 6.702], [4.563, 8.34, 8.335], [8.019, 4.727, 11.66], [1.916, 9.595, 5.452], [5.666, 5.809, 9.757], [0.292, 7.362, 5.328], [4.288, 0.645, 12.359], [7.165, 3.315, 11.877], [8.717, 0.44, 6.028], [3.476, 9.358, 5.902], [0.119, 4.393, 5.745], [10.071, 3.192, 6.739], [0.246, 3.634, 11.627], [9.642, 1.796, 6.027], [0.574, 0.648, 8.527], [2.485, 6.503, 16.931], [4.005, 2.185, 11.994], [5.991, 6.029, 15.882], [8.234, 5.179, 7.641], [3.174, 10.325, 11.559], [5.866, 0.78, 7.53], [6.572, 5.868, 23.177], [7.874, 9.419, 16.445], [4.823, 6.982, 22.886], [9.772, 5.751, 13.803], [6.57, 4.495, 24.649], [6.106, 1.408, 19.449], [1.324, 3.204, 24.277], [8.046, 1.897, 19.917], [3.073, 4.495, 24.648], [3.214, 8.89, 18.957], [8.323, 8.455, 24.272], [8.367, 10.089, 20.58], [1.325, 9.71, 22.69], [10.405, 3.124, 21.004], [0.2, 0.77, 17.074], [9.824, 5.688, 20.965], [3.071, 5.868, 23.174], [3.072, 9.745, 24.649], [10.073, 0.622, 23.173], [10.072, 4.498, 24.649], [3.073, 2.054, 24.703], [6.573, 7.304, 24.702], [9.962, 4.02, 17.252], [1.324, 4.459, 22.693], [9.258, 7.838, 16.087], [10.116, 0.43, 21.014], [8.059, 6.795, 14.242], [8.639, 8.216, 20.102], [6.268, 5.512, 18.506], [8.321, 4.46, 22.694], [8.323, 3.204, 24.276], [8.859, 4.48, 18.973], [10.073, 2.056, 24.701], [3.072, 7.304, 24.699], [4.823, 1.733, 22.886], [10.073, 7.307, 24.7], [6.946, 9.853, 18.841], [0.178, 8.847, 16.972], [2.229, 8.261, 14.661], [8.321, 9.709, 22.689], [6.732, 5.692, 20.929], [2.659, 0.334, 20.649], [1.848, 0.362, 18.353], [3.127, 5.677, 20.972], [8.322, 6.984, 22.885], [3.515, 4.783, 18.38], [9.691, 2.304, 16.19], [8.197, 6.388, 19.686], [8.153, 6.718, 17.505], [6.512, 0.354, 21.088], [1.339, 4.771, 20.632], [6.572, 0.619, 23.176], [5.514, 3.164, 20.057], [2.332, 3.13, 20.277], [10.072, 9.748, 24.642], [1.324, 8.454, 24.273], [4.822, 9.706, 22.692], [1.324, 1.736, 22.886], [8.575, 3.574, 20.769], [1.05, 1.667, 20.148], [4.824, 4.457, 22.691], [6.573, 2.054, 24.702], [6.573, 9.745, 24.648], [4.823, 8.452, 24.275], [0.264, 2.365, 18.398], [8.322, 1.735, 22.885], [3.072, 0.619, 23.177], [5.921, 6.941, 14.092], [1.322, 6.984, 22.884], [4.868, 4.963, 20.011], [10.072, 5.87, 23.177], [4.824, 3.203, 24.275], [0.85, 0.21, 15.178], [4.32, 0.678, 18.837], [10.028, 5.827, 15.762], [0.743, 10.059, 12.677], [2.435, 7.193, 13.619], [5.571, 8.829, 14.451], [10.401, 10.211, 14.03], [1.187, 6.268, 13.533], [2.416, 8.62, 16.787], [7.726, 2.154, 15.028], [5.829, 6.98, 12.12], [1.587, 4.13, 16.701], [7.079, 1.241, 17.356], [1.023, 5.352, 18.65], [6.114, 0.695, 15.035], [4.2, 9.901, 16.229], [9.891, 8.782, 14.349], [5.0, 10.182, 14.986], [9.159, 0.095, 18.216], [7.723, 10.368, 17.624], [2.378, 7.918, 12.208], [3.769, 6.492, 13.801], [2.238, 5.178, 17.615], [3.11, 10.355, 19.251], [8.218, 9.662, 11.76], [6.84, 3.321, 13.441]]}, "structure_after_r2SCAN": {"cell_angstrom": [10.5, 10.5, 30.0], "elements": "O O Si O O O O O O Si Si Si Si O O Si O Si O O O Si Si O O Si O O Si O O O O Si O Si Si O O Si O O O O O O O O Si O O O Si O O O O Si Si Si Si O Si Si O O O O O Si O O Hf O O Hf O Hf Hf O O O Hf Hf O O Hf O Hf O Hf O O O Hf O Hf O O O O O Hf O O O O O O O O O O O O O O O O Hf O O Hf Hf O O O Hf O O Hf Hf O O O Hf O O Hf Hf O Hf Hf Hf O O O O P O P O Y Y O O O O O O O P O P O O P P O O", "tags": "11001001010010001110111011101010100111100110100101100101011000010011101021212121212121112222221211111221222211121111211111121122221122221221212211111111111111111111111111", "positions_angstrom": [[9.324, 0.473, 13.833], [5.81, 0.183, 11.989], [0.344, 5.976, 6.224], [9.718, 9.804, 5.412], [3.772, 4.216, 10.332], [4.152, 6.838, 7.911], [7.251, 0.693, 5.297], [10.035, 3.749, 13.059], [0.529, 8.757, 7.531], [7.246, 0.335, 11.272], [0.458, 9.596, 8.903], [3.5, 6.407, 6.484], [5.847, 7.174, 10.473], [6.832, 5.11, 6.774], [0.654, 3.058, 7.956], [5.507, 4.121, 6.642], [6.975, 0.104, 9.705], [8.592, 8.432, 10.694], [8.244, 5.52, 9.213], [6.113, 8.684, 7.916], [2.412, 2.102, 9.765], [5.232, 4.259, 9.651], [8.978, 5.542, 10.625], [4.323, 5.068, 6.027], [9.237, 7.029, 11.313], [1.978, 9.257, 11.559], [7.907, 4.028, 16.3], [5.189, 3.599, 8.15], [0.892, 2.071, 9.215], [5.562, 2.706, 5.77], [7.249, 7.866, 10.026], [8.28, 10.356, 7.5], [7.883, 1.79, 11.603], [6.818, 10.139, 8.183], [4.544, 0.043, 5.38], [3.041, 2.959, 11.006], [7.009, 5.309, 16.84], [3.961, 0.101, 13.817], [9.559, 9.115, 9.608], [5.759, 1.071, 5.934], [3.595, 9.379, 7.531], [4.666, 8.208, 9.958], [6.182, 3.362, 10.597], [9.48, 6.137, 7.154], [1.854, 3.487, 11.948], [8.721, 3.647, 7.504], [3.735, 7.748, 5.522], [1.519, 9.116, 10.021], [0.486, 8.895, 5.897], [10.462, 2.367, 10.536], [10.46, 4.907, 10.733], [1.92, 6.02, 6.702], [4.563, 8.34, 8.335], [8.086, 4.678, 11.664], [1.916, 9.595, 5.452], [5.71, 5.786, 9.655], [0.292, 7.362, 5.328], [4.289, 0.565, 12.291], [7.195, 3.278, 11.86], [8.717, 0.44, 6.028], [3.476, 9.358, 5.902], [0.119, 4.393, 5.745], [10.071, 3.192, 6.739], [0.285, 3.558, 11.628], [9.642, 1.796, 6.027], [0.574, 0.648, 8.527], [2.515, 6.282, 16.734], [4.038, 2.116, 11.954], [5.981, 5.809, 15.713], [8.234, 5.179, 7.641], [3.208, 10.265, 11.432], [5.866, 0.78, 7.53], [6.519, 5.632, 22.913], [7.894, 9.25, 16.212], [4.771, 6.746, 22.622], [9.813, 5.665, 13.672], [6.518, 4.259, 24.385], [6.1, 1.201, 19.203], [1.272, 2.969, 24.013], [8.047, 1.638, 19.672], [3.021, 4.26, 24.384], [3.264, 8.682, 18.81], [8.271, 8.219, 24.009], [8.336, 9.871, 20.331], [1.273, 9.474, 22.426], [10.357, 2.9, 20.758], [0.227, 0.584, 16.9], [9.792, 5.478, 20.712], [3.019, 5.632, 22.91], [3.02, 9.509, 24.385], [10.02, 0.386, 22.909], [10.02, 4.262, 24.386], [3.021, 1.819, 24.44], [6.521, 7.068, 24.438], [10.009, 3.82, 17.059], [1.272, 4.223, 22.429], [9.261, 7.664, 15.95], [10.083, 0.199, 20.762], [8.091, 6.699, 14.155], [8.616, 8.007, 19.826], [6.271, 5.253, 18.299], [8.269, 4.224, 22.43], [8.271, 2.968, 24.012], [8.865, 4.251, 18.739], [10.021, 1.82, 24.437], [3.02, 7.068, 24.435], [4.771, 1.497, 22.622], [10.021, 7.071, 24.437], [6.93, 9.656, 18.573], [0.202, 8.646, 16.819], [2.337, 8.1, 14.518], [8.269, 9.473, 22.425], [6.68, 5.488, 20.706], [2.668, 0.116, 20.489], [1.845, 0.122, 18.2], [3.077, 5.466, 20.713], [8.27, 6.748, 22.621], [3.515, 4.516, 18.152], [9.723, 2.103, 16.004], [8.178, 6.17, 19.488], [8.141, 6.508, 17.312], [6.469, 0.129, 20.823], [1.305, 4.551, 20.383], [6.52, 0.383, 22.912], [5.562, 2.956, 19.841], [2.323, 2.914, 20.082], [10.02, 9.512, 24.378], [1.272, 8.219, 24.009], [4.77, 9.47, 22.428], [1.272, 1.5, 22.622], [8.527, 3.329, 20.515], [1.049, 1.444, 19.983], [4.771, 4.221, 22.427], [6.521, 1.818, 24.438], [6.521, 9.51, 24.384], [4.771, 8.216, 24.011], [0.313, 2.162, 18.2], [8.27, 1.499, 22.621], [3.02, 0.383, 22.913], [5.951, 6.784, 13.987], [1.27, 6.748, 22.62], [4.85, 4.731, 19.826], [10.02, 5.634, 22.913], [4.771, 2.968, 24.011], [0.936, 0.006, 15.033], [4.29, 0.499, 18.657], [10.075, 5.672, 15.603], [0.797, 9.896, 12.543], [2.507, 7.042, 13.462], [5.545, 8.663, 14.327], [10.474, 10.005, 13.908], [1.242, 6.151, 13.36], [2.442, 8.408, 16.658], [7.752, 1.997, 14.89], [5.942, 6.862, 12.021], [1.628, 3.899, 16.43], [7.106, 1.075, 17.124], [1.011, 5.088, 18.376], [6.117, 0.529, 14.858], [4.222, 9.753, 16.123], [9.99, 8.56, 14.193], [4.997, 10.023, 14.863], [9.158, -0.09, 17.99], [7.731, 10.195, 17.391], [2.485, 7.8, 12.065], [3.822, 6.303, 13.618], [2.264, 4.931, 17.368], [3.114, 10.144, 19.091], [8.192, 9.591, 11.752], [6.812, 3.295, 13.402]]}, "notes_on_the_results": {"note": "This is one small cell. Its step scatters from cell to cell by 0.6 to 1.2 V, depending on the layer, so only the mean of many is a prediction. A state's shares are as the DFT code divides it among the atoms, and another division would give other shares. In 26 of the 114 cells in the mean, cutting 3 bonds or fewer would part the two films. The other 88 have a mean shift of −0.44 ± 0.13 V."}, "run_times": ["melt and quench of 2 cells with the learned potential PET-MAD, 64 runs (170 atoms): 2,610 to 5,539 s each on 4 vCPUs (AMD EPYC, Intel Xeon).", "r²SCAN relaxation, 128 runs (170 atoms): 126 to 662 s each on 16 vCPUs (AMD EPYC, Intel Xeon).", "HSE06 single point, 3 runs (170 atoms): 481 to 887 s each on 16 vCPUs (AMD EPYC, Intel Xeon)."]}